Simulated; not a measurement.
{"formula": "Mn3CoSi", "space_group": "P2_13", "property": "Bader charges", "method": {"name": "r²SCAN, with Bader's analysis of the density", "program": "our DFT code", "known_error": "In our tests on over 100 crystals, our DFT code's and VASP's mean charges of an element differed by 0.01 e in the median, and by about 0.3 e at most, in perchlorates, where our DFT code's match a calculation with all the electrons."}, "notes": ["Sites are numbered by element in the order of the structure's list, and are given only where an element's atoms differ by 0.05 e or more.", "A range is over the atoms of one site, which the magnetic order or its distortion makes unlike.", "A Bader charge is not an oxidation state: in a salt it's usually smaller, and in an alloy it also counts how the atoms share the space.", "Our own script averages the atoms' charges, and gives any maximum of the density on a bond between two like atoms of a non-metal or metalloid to those atoms.", "Electrons between the atoms, as in an electride, count as an atom's unless the density has a maximum there.", "The remaining notes are on the crystal's structure and ground state.", "r²SCAN puts the magnetic metals Cr, Fe and Co too low in energy beside many of their compounds, so one that has been made can seem unstable, most of all where that element is among its competing phases.", "r²SCAN can give a metal moments that are too large, or that the real one lacks, and can choose the wrong order.", "r²SCAN's large moments on Mn made several metals' volumes over 5% too large in our tests."], "caution": "The crystal's structure or ground state is in some doubt; see the notes after the results.", "values": {"mean_charges_e": {"Mn": 0.39, "Co": -0.78, "Si": -0.39}, "charges_of_unlike_sites_e": {"Mn": {"from": 0.37, "to": 0.43}}, "mean_basin_volumes_Å3": {"Mn": 11.8, "Co": 12.9, "Si": 13.7}}, "structure": {"cell": {"a": 6.279}, "sites": [["Mn", "12b", 0.0448, 0.1231, 0.7976], ["Co", "4a", 0.1826, 0.1826, 0.1826], ["Si", "4a", 0.5656, 0.5656, 0.5656]], "relaxed_in": "r²SCAN", "starting_structure": "a calculated one from the Alexandria database"}, "ground_state": {"method": "r²SCAN", "program": "our DFT code", "energy_above_hull_meV_per_atom": 42, "magnetic_order": "ferrimagnetic", "kind_of_order_is_decided_in_this_method": false}, "notes_on_the_results": {"notes": ["The remaining notes are on the crystal's structure and ground state.", "The magnetic order is undecided, since the lowest states are too close to rank with confidence.", "A non-collinear magnetic order, of which none was calculated, is likely to be lower.", "In its magnetic order, a distortion strains the crystal by up to 1.3% and shifts atoms by up to 0.06 Å, which is averaged out in the structure that is given."]}, "run_times": {"this_property": ["Our DFT code, r²SCAN single point with Bader charges (20 atoms, 432 k-points, spin-polarised): 3.4 min on 16 vCPUs (AMD EPYC)."]}}